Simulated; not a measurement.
{"material": "amorphous Si₀.₈Hf₀.₂O₁.₇₁N₀.₁₉ on GaN", "family": "amorphous insulators on GaN and silicon carbide", "design": {"channel": "GaN", "host": "Si", "guest": "Hf", "share": 0.2, "nitrogen": 0.1}, "what": "one cell of amorphous Si₀.₈Hf₀.₂O₁.₇₁N₀.₁₉", "formula": "Hf8N8O68Si32", "method": "Quenched from the melt with the learned potential PET-MAD, which also gave the vibrations, and relaxed with its cell in r²SCAN (our DFT code). The gap with vibrations is from one snapshot, so its difference from the gap at rest is noisy. A gap is at Γ. It passes over one filled level for every 20 anions, and up to as many empty ones that are spread over fewer than ten atoms. The optical permittivity is from r²SCAN in VASP.", "check_against_measurements": {"summary": "Barriers for holes were compared with 18 photoemission values from three groups, mostly of simple oxides on GaN. A change of insulator within one group's values was 0.63 eV off, against 1.03 eV for predicting no change, but among the metal oxides alone it was hardly better than predicting no change. Barriers for electrons failed the same check (1.6 eV off, no better than no change), and oxynitrides, the interface's own dipole and the other properties are unchecked.", "properties": {"barrier for holes": {"bar": "missed, with an error in a change of 0.63 eV, where 0.5 was allowed and predicting no change gives 1.03", "least_change_taken_as_resolved": "0.65 eV"}}, "failed": {"barrier for electrons": "an error in a change of 1.63 eV, against a bar of 0.50 and 1.60 for predicting no change"}}, "known_limit": "Against 12 measured cases on GaN and SiC, ten of this method's conduction edges were within about 0.8 eV, as often high as low. MgO's was about 3 eV too low, and that of an oxide of Al and Ti 1.5 eV too high. So a change in the barrier for electrons between insulators was no better than predicting none.", "caveats": ["By our own rule, a cell is partly crystallised if its cations' strongest Bragg peak is over half a perfect crystal's. Glassy ones have 0.15 to 0.4 of it, and some lie between.", "The hybrid's gaps of these glasses can miss those of real films by about 2 eV either way. Silica's is 9.9 eV against a measured 8.9 (Afanas'ev and Stesmans, 2000), and MgO's barriers on GaN are 2.3 eV for holes and 0.1 for electrons, against a measured 1.2 and 2.8 (Supardan and colleagues, 2019)."], "quench_ps": 13.8, "partly_crystallised": false, "density_g_cm3": 3.228, "optical_permittivity_zz": 2.473, "gap_ev": {"r2scan": 5.564, "hse06": 6.666, "dielectric_dependent_pbe0": 8.572, "dielectric_dependent_pbe0_with_vibrations": 8.846}, "cations": {"Hf": {"anions_around": 5.25, "median_bond_angstrom": 2.016}, "Si": {"anions_around": 4.0, "median_bond_angstrom": 1.626}}, "largest_force_left_ev_angstrom": 0.032, "structure_from_learned_potential": {"lattice_angstrom": [[12.19, 0.0, 0.0], [0.0, 12.19, 0.0], [0.0, 0.0, 12.19]], "sites_fractional": [["O", 0.3463, 0.6133, 0.1475], ["N", 0.2747, 0.4855, 0.9681], ["O", 0.0201, 0.5635, 0.5789], ["O", 0.0313, 0.1305, 0.2603], ["Si", 0.1375, 0.4398, 0.2473], ["O", 0.5806, 0.3061, 0.0073], ["O", 0.4798, 0.4427, 0.1429], ["Si", 0.95, 0.0736, 0.1728], ["Si", 0.9299, 0.5298, 0.8886], ["Si", 0.5117, 0.0312, 0.3087], ["O", 0.134, 0.8047, 0.6499], ["Hf", 0.7882, 0.8493, 0.6669], ["Si", 0.3245, 0.6093, 0.0154], ["O", 0.4301, 0.7959, 0.8273], ["Si", 0.9167, 0.9754, 0.4762], ["O", 0.9167, 0.5504, 0.3568], ["Si", 0.7999, 0.5588, 0.4229], ["Si", 0.7643, 0.5867, 0.0606], ["Si", 0.2588, 0.3741, 0.0492], ["Si", 0.1497, 0.5497, 0.5869], ["O", 0.8155, 0.5365, 0.554], ["O", 0.5672, 0.318, 0.3927], ["O", 0.4546, 0.9701, 0.7028], ["O", 0.9203, 0.8525, 0.4234], ["Si", 0.193, 0.3454, 0.4666], ["Si", 0.2324, 0.7162, 0.6281], ["O", 0.4101, 0.5113, 0.3368], ["N", 0.9225, 0.738, 0.2319], ["O", 0.7071, 0.7014, 0.0838], ["O", 0.2198, 0.1702, 0.1805], ["O", 0.0836, 0.7938, 0.8594], ["Hf", 0.0243, 0.2762, 0.9185], ["O", 0.6621, 0.849, 0.5614], ["O", 0.9484, 0.1724, 0.8142], ["O", 0.0571, 0.7554, 0.0688], ["N", 0.4743, 0.0471, 0.1729], ["Si", 0.1231, 0.8731, 0.7629], ["Si", 0.7634, 0.1164, 0.3202], ["N", 0.2512, 0.9327, 0.7847], ["O", 0.4218, 0.1038, 0.3754], ["O", 0.6349, 0.0822, 0.3191], ["O", 0.8747, 0.9668, 0.6008], ["O", 0.1637, 0.4403, 0.3778], ["O", 0.4429, 0.6356, 0.9638], ["O", 0.0011, 0.1624, 0.0736], ["Si", 0.4987, 0.6835, 0.8536], ["O", 0.6717, 0.4941, 0.0469], ["O", 0.6309, 0.9412, 0.0309], ["O", 0.866, 0.8386, 0.0229], ["O", 0.8755, 0.7143, 0.66], ["N", 0.2632, 0.4185, 0.1835], ["O", 0.2412, 0.0876, 0.4976], ["Si", 0.2571, 0.0545, 0.8546], ["Si", 0.9526, 0.8208, 0.119], ["O", 0.1203, 0.3548, 0.8156], ["O", 0.21, 0.6478, 0.5134], ["Si", 0.0935, 0.2153, 0.171], ["N", 0.3222, 0.2925, 0.4556], ["O", 0.0485, 0.59, 0.9179], ["O", 0.5467, 0.1701, 0.7642], ["O", 0.344, 0.7883, 0.6352], ["Hf", 0.4912, 0.275, 0.8778], ["Si", 0.3785, 0.4991, 0.2089], ["O", 0.981, 0.9463, 0.1588], ["Hf", 0.3457, 0.1325, 0.0905], ["O", 0.3773, 0.3891, 0.7744], ["O", 0.4913, 0.1124, 0.9745], ["O", 0.1445, 0.3023, 0.038], ["N", 0.2095, 0.5992, 0.7082], ["O", 0.5746, 0.3951, 0.8009], ["O", 0.6235, 0.7137, 0.8693], ["O", 0.0622, 0.3334, 0.2239], ["O", 0.4763, 0.5911, 0.7588], ["O", 0.8321, 0.5999, 0.9442], ["Si", 0.9447, 0.5962, 0.2343], ["Si", 0.4872, 0.4618, 0.7291], ["Si", 0.372, 0.8714, 0.737], ["Si", 0.3532, 0.1564, 0.4762], ["O", 0.8209, 0.0933, 0.1999], ["O", 0.0864, 0.1407, 0.6442], ["Hf", 0.7176, 0.8164, 0.9616], ["Si", 0.8417, 0.7846, 0.3372], ["O", 0.8321, 0.0546, 0.4128], ["Hf", 0.449, 0.4036, 0.4511], ["O", 0.5122, 0.9054, 0.351], ["Si", 0.9041, 0.5871, 0.6402], ["O", 0.6625, 0.3463, 0.2014], ["O", 0.1405, 0.1199, 0.8513], ["O", 0.3477, 0.1348, 0.7949], ["Hf", 0.2328, 0.4645, 0.8062], ["Si", 0.5471, 0.0321, 0.0592], ["O", 0.8569, 0.5444, 0.1484], ["Si", 0.1038, 0.7068, 0.9557], ["O", 0.9109, 0.5248, 0.7574], ["N", 0.7528, 0.6871, 0.3952], ["O", 0.4286, 0.1488, 0.5859], ["O", 0.2348, 0.6974, 0.9738], ["O", 0.7205, 0.4616, 0.3785], ["O", 0.9323, 0.4053, 0.9356], ["O", 0.1037, 0.2476, 0.4654], ["Si", 0.1142, 0.1242, 0.5158], ["O", 0.7445, 0.8755, 0.3108], ["O", 0.7689, 0.2458, 0.3516], ["O", 0.2811, 0.0358, 0.9834], ["Si", 0.4495, 0.103, 0.7079], ["Si", 0.6826, 0.3439, 0.3316], ["Hf", 0.6353, 0.8145, 0.4109], ["O", 0.0373, 0.0296, 0.4687], ["O", 0.4888, 0.455, 0.5973], ["O", 0.1895, 0.4221, 0.5785], ["Si", 0.5984, 0.3987, 0.0984], ["O", 0.0693, 0.5494, 0.2111], ["O", 0.0291, 0.966, 0.7567], ["O", 0.3537, 0.2812, 0.0118], ["O", 0.7597, 0.8823, 0.8168], ["Si", 0.0409, 0.0977, 0.7596]]}, "structure_after_r2scan": {"lattice_angstrom": [[12.28, 0.132, 0.106], [0.132, 12.05, 0.06], [0.106, 0.06, 12.262]], "sites_fractional": [["O", 0.3359, 0.6142, 0.1467], ["N", 0.2704, 0.4845, 0.9714], ["O", 0.0218, 0.5627, 0.5782], ["O", 0.034, 0.1256, 0.2575], ["Si", 0.1374, 0.4379, 0.248], ["O", 0.578, 0.3061, 0.0079], ["O", 0.4781, 0.4477, 0.1399], ["Si", 0.9516, 0.0745, 0.1716], ["Si", 0.9279, 0.5309, 0.8867], ["Si", 0.5184, 0.0332, 0.3074], ["O", 0.1328, 0.8105, 0.6494], ["Hf", 0.7887, 0.85, 0.6639], ["Si", 0.319, 0.6086, 0.0151], ["O", 0.4262, 0.7959, 0.8298], ["Si", 0.9219, 0.9767, 0.4757], ["O", 0.9166, 0.5418, 0.3525], ["Si", 0.8028, 0.5551, 0.423], ["Si", 0.7647, 0.5843, 0.0616], ["Si", 0.2576, 0.3712, 0.0516], ["Si", 0.1507, 0.5513, 0.5871], ["O", 0.8209, 0.5255, 0.552], ["O", 0.5662, 0.3224, 0.3986], ["O", 0.4499, 0.9685, 0.7025], ["O", 0.9285, 0.8536, 0.4212], ["Si", 0.193, 0.3464, 0.4653], ["Si", 0.2302, 0.7184, 0.6284], ["O", 0.4036, 0.511, 0.3346], ["N", 0.9225, 0.7364, 0.2319], ["O", 0.7056, 0.6996, 0.0874], ["O", 0.2216, 0.1659, 0.1797], ["O", 0.0775, 0.7946, 0.8566], ["Hf", 0.0244, 0.2767, 0.9221], ["O", 0.6637, 0.8546, 0.562], ["O", 0.9498, 0.1822, 0.8134], ["O", 0.0548, 0.7511, 0.0663], ["N", 0.4828, 0.0494, 0.1722], ["Si", 0.1203, 0.8768, 0.763], ["Si", 0.7661, 0.1192, 0.3212], ["N", 0.2471, 0.9333, 0.7861], ["O", 0.4267, 0.1044, 0.3753], ["O", 0.639, 0.0853, 0.3199], ["O", 0.8775, 0.9662, 0.5992], ["O", 0.1614, 0.4429, 0.3774], ["O", 0.4379, 0.6315, 0.9646], ["O", 0.0023, 0.1644, 0.0736], ["Si", 0.4964, 0.6828, 0.8569], ["O", 0.6761, 0.4896, 0.0482], ["O", 0.639, 0.9412, 0.0274], ["O", 0.8649, 0.8365, 0.0237], ["O", 0.8703, 0.7099, 0.6526], ["N", 0.2636, 0.4139, 0.185], ["O", 0.2445, 0.0852, 0.4963], ["Si", 0.2552, 0.0551, 0.8563], ["Si", 0.951, 0.819, 0.1182], ["O", 0.1228, 0.3559, 0.8211], ["O", 0.2103, 0.651, 0.5142], ["Si", 0.0956, 0.2137, 0.17], ["N", 0.322, 0.2923, 0.4517], ["O", 0.0462, 0.5889, 0.9134], ["O", 0.5425, 0.1675, 0.7621], ["O", 0.3416, 0.7868, 0.6384], ["Hf", 0.492, 0.2738, 0.8781], ["Si", 0.3741, 0.4988, 0.2075], ["O", 0.9798, 0.9452, 0.1546], ["Hf", 0.3477, 0.1284, 0.0909], ["O", 0.3768, 0.392, 0.7807], ["O", 0.4934, 0.1094, 0.9716], ["O", 0.144, 0.3011, 0.0417], ["N", 0.2065, 0.5999, 0.7071], ["O", 0.5739, 0.392, 0.7961], ["O", 0.6187, 0.7129, 0.8759], ["O", 0.0641, 0.3307, 0.2282], ["O", 0.4781, 0.5929, 0.76], ["O", 0.8296, 0.6037, 0.9429], ["Si", 0.9441, 0.5929, 0.2318], ["Si", 0.4846, 0.4624, 0.7294], ["Si", 0.368, 0.8706, 0.7386], ["Si", 0.3548, 0.1551, 0.4752], ["O", 0.8239, 0.0984, 0.2006], ["O", 0.0937, 0.143, 0.6459], ["Hf", 0.7208, 0.8112, 0.9599], ["Si", 0.8478, 0.7857, 0.3411], ["O", 0.8381, 0.0575, 0.4115], ["Hf", 0.4439, 0.4059, 0.4523], ["O", 0.5196, 0.906, 0.3491], ["Si", 0.9037, 0.5816, 0.637], ["O", 0.6554, 0.3457, 0.2047], ["O", 0.1381, 0.122, 0.8545], ["O", 0.3437, 0.1357, 0.7944], ["Hf", 0.2301, 0.4675, 0.8112], ["Si", 0.5531, 0.0318, 0.0571], ["O", 0.8601, 0.5426, 0.145], ["Si", 0.1001, 0.706, 0.9516], ["O", 0.9099, 0.5232, 0.7567], ["N", 0.7619, 0.6885, 0.4009], ["O", 0.4264, 0.1494, 0.5854], ["O", 0.2309, 0.6963, 0.9654], ["O", 0.7169, 0.4666, 0.3768], ["O", 0.9306, 0.407, 0.9385], ["O", 0.1053, 0.2487, 0.4656], ["Si", 0.1183, 0.1241, 0.5173], ["O", 0.7499, 0.8785, 0.3168], ["O", 0.7686, 0.2496, 0.3532], ["O", 0.2833, 0.0361, 0.983], ["Si", 0.4459, 0.1031, 0.7073], ["Si", 0.6797, 0.3473, 0.3333], ["Hf", 0.6401, 0.8153, 0.4138], ["O", 0.0412, 0.0309, 0.4723], ["O", 0.4794, 0.4574, 0.598], ["O", 0.192, 0.4225, 0.5765], ["Si", 0.5968, 0.3982, 0.0987], ["O", 0.0694, 0.548, 0.2073], ["O", 0.0265, 0.9722, 0.7589], ["O", 0.3532, 0.2781, 0.0118], ["O", 0.7618, 0.8763, 0.8147], ["Si", 0.0423, 0.1041, 0.7604]]}, "run_times": ["r²SCAN and HSE06 on the channel's crystal in our DFT code (4 atoms): 11 s on 16 vCPUs (Intel Xeon).", "melt, quench and vibrations of the glass with PET-MAD, 6 runs (116 atoms): 3,209 to 3,481 s each on 4 vCPUs (AMD EPYC).", "r²SCAN relaxation of the glass in our DFT code, 6 runs (116 atoms): 228 to 942 s each on 16 vCPUs (AMD EPYC, Intel Xeon).", "levels of the glass in our DFT code, once with HSE06 and twice with dielectric-dependent PBE0, 6 runs (116 atoms): 462 to 1,252 s each on 16 vCPUs (AMD EPYC, Intel Xeon).", "melt and quench of the insulator on the channel with PET-MAD, 10 runs (293 atoms): 1,314 to 7,135 s each on 16 vCPUs (AMD EPYC, Intel Xeon).", "r²SCAN relaxation of the stack in our DFT code, 10 runs (383 atoms): 347 to 635 s each on 16 vCPUs (AMD EPYC, Intel Xeon)."]}